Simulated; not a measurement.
{"formula": "PdCrO2", "space_group": "R-3m", "property": "the elastic constants, and the bulk, shear and Young's moduli, in HSE06", "method": {"name": "small strains in HSE06, starting from the crystal as relaxed in HSE06", "program": "dft", "run_in": "HSE06", "by_quantity": ["bulk modulus: HSE06, Hill's mean"], "in_general": "The crystal is relaxed in HSE06, with D3 dispersion if its ground state is in HSE06+D3 or has layers, chains or molecules, and strained slightly along each independent direction, in its magnetic order. Each cell's atoms are relaxed on a coarse k-mesh, and r²SCAN's change of stress on a fine one corrects for that, except in magnetic, correlated or nearly gapless insulators. The moduli are Hill's means at 0 K. The DFT code relaxes the crystal and each strained cell's atoms, and gives the stresses. Our own scripts combine them and fit the constants.", "caveats": ["Those differ slightly, which adds to the error of any difference between the runs, and can by itself fail a check."]}, "values": {"bulk_modulus_in_HSE06_in_GPa": 193, "shear_modulus_in_HSE06_in_GPa": 80, "Young's_modulus_in_HSE06_in_GPa": 210}, "structure": {"cell": {"a": 2.937, "c": 17.96}, "sites": [["Pd", "3a", 0, 0, 0], ["Cr", "3b", 0, 0, 0.5], ["O", "6c", 0, 0, 0.1108]], "relaxed_in": "HSE06", "starting_structure": "a calculated one from the Materials Project"}, "notes_on_the_results": {"notes": ["The DFT code strained the relaxed crystal in HSE06. Its largest moment is 2.42 μB. Its stresses are corrected for a coarse k-mesh by runs of r²SCAN. r²SCAN has next to no gap there, so a second coarse mesh checks that correction.", "Elastic constants in GPa (atoms relaxed under strains of about 2%, x along a and y in the plane of a and b, averaged over magnetic domains): C₁₁ = 269, C₁₂ = 103, C₁₃ = 133, C₃₃ = 571, C₄₄ = 52.9, C₁₄ = −5.6.", "A polycrystal, by Hill's mean: bulk modulus 193 GPa, shear modulus 79.6 GPa, Young's modulus 210 GPa, Poisson's ratio 0.32.", "With 36 k-points on the coarse mesh in place of 24, the bulk and shear moduli are 193 and 75.9 GPa, and single strains' stiffnesses move by up to 13%.", "Held at HSE06's lattice and not its own, and with its atoms relaxed, r²SCAN gives a bulk modulus of 193 GPa and a shear modulus of 69.0 GPa."], "on_the_method": {"caveats": ["The DFT code strained the relaxed crystal in HSE06. Its largest moment is 2.42 μB. Its stresses are corrected for a coarse k-mesh by runs of r²SCAN.", "With 36 k-points on the coarse mesh in place of 24, the bulk and shear moduli are 193 and 75.9 GPa, and single strains' stiffnesses move by up to 13%."]}}, "run_times": {"this_calculation": ["r²SCAN relaxation in a fixed cell for the elastic constants, 9 runs (16 atoms, 810 k-points, spin-polarised): from 2.5 min (4 steps) to 5.7 min (5 steps) on 16 vCPUs (AMD EPYC), summing to 35 min.", "HSE06 relaxation in a fixed cell for the elastic constants, 9 runs (16 atoms, 24 k-points, spin-polarised): from 1.9 min to 13 min (both of those: 3 steps) on 16 vCPUs (AMD EPYC), summing to 47 min.", "r²SCAN single point for the elastic constants, 17 runs (16 atoms, spin-polarised): from 6 s to 11 s (both of those: 24 k-points) on 4 vCPUs (AMD EPYC), summing to 2.2 min.", "r²SCAN single point for the elastic constants, 9 runs (16 atoms, 810 k-points, spin-polarised): 41 s to 1.7 min each on 16 vCPUs (AMD EPYC), summing to 10 min.", "HSE06 single point for the elastic constants, 8 runs (16 atoms, 36 k-points, spin-polarised): 86 s to 3.1 min each on 16 vCPUs (AMD EPYC), summing to 17 min.", "Together these used 29 vCPU-hours."]}}